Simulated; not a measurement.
{"formula": "MoTeSe", "space_group": "P-3m1", "property": "refractive index and optical absorption", "method": {"name": "r²SCAN+rVV10 by independent particles, moved to HSE06's gap, without excitons, local fields, phonons or spin–orbit coupling", "program": "dft", "known_error": "In our tests on 54 crystals with direct gaps over 1.2 eV, it missed the refractive index measured below the gap by 3% on average, while Abbe numbers were about a quarter too high, and absorption near the edge was often only half the measured."}, "notes": ["Local fields would lower the index and the absorption most for light polarised perpendicular to its layers. In our tests on four layered semiconductors, that index less the one within the layers was 0.2 to 0.6 too high, so a large birefringence may be half the real one, and a small one many times too small or of the wrong sign. If p, d or f levels of Te form a band edge, spin–orbit coupling mixes them, which can shrink the spread between polarisations.", "The remaining notes are on the crystal's structure and ground state.", "Without spin–orbit coupling, a narrow gap in r²SCAN+rVV10 of a compound of Sb, Te, Hg or Tl can be too wide as well as too narrow."], "caution": "Some of these results are doubtful; see the notes after them.", "values": {"refractive_index_at_long_wavelengths": 3.77, "electronic_permittivity": 14.2, "refractive_index_at_589_nm": 4.72, "refractive_index_at_589_nm_by_polarisation": {"across c": 5.13, "along c": 3.86}, "birefringence_at_long_wavelengths": 0.803, "birefringence_at_589_nm": 1.266, "abbe_number": null, "onset_of_direct_absorption_at_1_per_μm_eV": 1.63, "onset_above_band_gap_eV": 0.7, "onset_of_direct_absorption_at_10_per_μm_eV": 1.8, "direct_absorption_at_589_nm_per_μm": 25, "efficiency_of_an_ideal_solar_cell_0.5_μm_thick_by_direct_absorption_percent": 14.0}, "structure": {"cell": {"a": 3.422, "c": 13.659}, "sites": [["Mo", "2d", "1/3", "2/3", 0.2341], ["Te", "2d", "1/3", "2/3", 0.6303], ["Se", "2d", "1/3", "2/3", 0.8834]], "relaxed_in": "r²SCAN+rVV10", "starting_structure": "a calculated one from the Materials Project"}, "ground_state": {"method": "r²SCAN+rVV10", "program": "dft", "energy_above_hull_meV_per_atom": 29, "magnetic_order": "none"}, "notes_on_the_results": {"notes": ["Every transition is moved up by 0.33 eV, which makes the least direct gap 1.63 eV, as in HSE06. The band gap in HSE06 is 0.93 eV, and without phonons nothing is absorbed between the two.", "The transition across r²SCAN+rVV10's least direct gap, at K, is allowed: its Kane energy 2|p|²/m is 1.64 eV, as a mean over polarisations (2.5 across c and 0.00 along c). That is summed over the 2 transitions within about 0.03 eV of the lowest.", "Some polarisation reaches 1 per μm at 1.63 eV, and at 2.00 eV all of them do, a spread of 0.37 eV. By axis, it is first reached at 1.63 eV across c and 2.00 eV along c.", "Up to 9 eV, the mean ε₂, smoothed by 0.1 eV, has peaks of 17 at 3.0 eV, 16 at 4.1 eV and 17 at 5.0 eV.", "Light of 589 nm lies above the direct gap, so the index there is the real part of a complex one, which we haven't tested and which can change fast with the wavelength. The mean index doesn't rise from 656 nm to 486, where it is 4.71 and 4.54, so it has no Abbe number.", "Sunlight (AM1.5G) offers 51.8 mA/cm² above the band gap of 0.93 eV, of which a film 500 nm thick on a mirror, with no reflection at its front, absorbs 24.6 by direct transitions. With only the radiative loss of a perfect absorber with that gap, a film's efficiency would be 14.0%. With so indirect a gap a real film also absorbs with a phonon's help, as silicon does, and could be far more efficient.", "Spin–orbit coupling, which is left out, narrows the least direct gap by 0.12 eV, and may move the onsets by as much.", "The onsets share the error of HSE06's gap. In our tests on 27 semiconductors to which it gave under 1 eV, HSE06 missed the measured gap by 0.2 eV on average."]}, "run_times": {"this_property": ["HSE06 single point with band energies (6 atoms, 144 k-points, bands at 4 k-points): 20 s on 16 vCPUs (AMD EPYC).", "HSE06 single point (6 atoms, 144 k-points): 38 s on 16 vCPUs (Intel Xeon).", "r²SCAN+rVV10 single point with independent-particle optics (6 atoms, 300 k-points, 83 bands, k·p interpolation between the k-points): 25 s on 4 vCPUs (AMD EPYC).", "r²SCAN+rVV10 single point with independent-particle optics (6 atoms, 300 k-points, 1 k-point for the optics, 20 empty bands): 15 s on 4 vCPUs (AMD EPYC).", "Together these used 18 vCPU-minutes."]}}